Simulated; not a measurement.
{"title": "H(g) + CH₃* → CH₂* + H₂(g), at a surface Si atom on otherwise H-covered 3C-SiC(001)-2×1", "sort": "abstraction by a radical", "process": "epitaxy on 3C-SiC from the vapour, or its doping, pretreatment or contamination", "equation": "H(g) + CH₃* → CH₂* + H₂(g)", "surface": "H-covered 3C-SiC(001)-2×1: rows of dimers, eight to a cell, on the face that ends in Si. Each dangling bond bears H, except at the reacting site. The site is the two atoms of one dimer (Si and Si), of which the first bears CH₃ and the second H. The step takes place at the first of those two atoms. In the equation, * marks a group on the surface.", "molecules": ["atomic hydrogen"], "series": [{"series": "abstraction by a radical, as the crystal changes (reaction: H(g) + CH₃* → CH₂* + H₂(g); face: (001)-2×1; cover of the other sites: H; other atom's group: H)", "what_changes": "the crystal", "here": "3C-SiC, at a surface Si atom"}, {"series": "abstraction by a radical, as the reaction changes (crystal: 3C-SiC; face: (001)-2×1; cover of the other sites: H; other atom's group: H; at a surface Si atom)", "what_changes": "the reaction", "here": "H(g) + CH₃* → CH₂* + H₂(g)"}], "method": {"slab": "The slab has 7 atomic layers, and was built at the bulk's r²SCAN+rVV10 lattice constants. Its lowest two layers are held, as is the underside's ending of H on dimers. The top's reconstruction and cover were chosen, and weren't tested against others. For this record DFT relaxed all but the 48 held atoms of the slab's 147 (Si₆₄C₄₉H₃₄), in a periodic cell of 12.31 by 12.31 Å at 90° (1.52 nm²) that is 25 Å high.", "dft": "Plane-wave PAW DFT in our DFT code, with a cutoff of 510 eV (around which the plane waves fade out), a 2×2 mesh of k-points shifted from Γ by 0.5 and 0.5 of a step, Gaussian smearing of 0.02 eV and a dipole correction. Each gas is one molecule in a box, at the same cutoff. Structures were converged on r²SCAN+rVV10's own forces, to 0.03 eV/Å unless a doubt says otherwise, by our optimiser, in which a learned potential only chooses the next point. Each energy is then a single point with a search for lower electronic states, magnetic ones included. The values in HSE06-D3(BJ), rev-vdW-DF2 and RPBE are such single points on r²SCAN+rVV10's structures, and not those methods' own minima or saddles. RPBE has no dispersion term, so can put a state that dispersion binds, as it does a large adsorbed molecule, far too high.", "search": "Paths were searched with the potential PET-MAD (PET-MAD-S 1.6, learned from r²SCAN without spin), with D3(BJ) added. From 3 choices of reacting atoms it relaxed 126 poses with the bonds half made, tried to climb from 7 of them to saddles, and drove the bonds from 10 other starts, and found 7 paths, repeats included. 2 of the lowest paths were then tried in DFT. The record gives one that runs downhill from the gas if there is one, and otherwise the lowest, preferring those without side reactions. Each saddle has a negative curvature in DFT, and was followed down on both sides. A lower path, or another reaction altogether, may exist. Any barrier between the gas and the path's start wasn't searched for in DFT.", "zero_point_terms": "They are harmonic, from the vibrations of 6 atoms at and around the reacting bonds, with all the others held. Each is for r²SCAN+rVV10's own states, and needn't suit a method whose value is between others.", "warnings": "The optimiser's points go through the program's interface for dynamics, which can warn of a trajectory's energy whenever the search jumps to an unrelated structure. A real change of electronic state at a given structure shows against its single point, and is then listed as a doubt."}, "known_errors": ["This sort of step missed our check against measurements. Against 3 measured activation energies for an H atom to take hydrogen from silicon or diamond, with zero-point terms added and the lowest of our mechanisms for each, r²SCAN+rVV10 was off by 0.15 eV on average (131% of their mean size), and too low in each. Most of that error is diamond's, as silicon has almost no barrier.", "In 94 random steps of this kind, a second search with two to four times the tries found a path more than 0.1 eV lower, or one with no barrier, in 6, where barriers averaged 1.0 eV. Six slower ones hadn't ended, and neither search can find a mechanism that wasn't among its routes.", "On our structures, mostly of non-metals, VASP's single points repeated 133 of r²SCAN+rVV10's barriers to 0.008 eV on average (1% of their mean size), and 159 reaction energies to 0.012 eV (1%). A finer k-mesh moved such values by under 0.01 eV on average (under 1%), and by 0.17 eV at most.", "Energies are electronic ones, extrapolated to no smearing, with no zero-point, thermal or entropy terms and no spin–orbit coupling. They hold for this slab and coverage, and the slab's size wasn't varied for this case."], "doubts": ["Some of these results are doubtful; see the notes after them."], "reacting_bonds": {"site_and_mechanism": "the radical bonds to the H atom", "bonds_to_form": ["H148–H146"], "bonds_to_break": ["C144–H146"]}, "outcome": "One saddle was found on the path.", "values": [{"quantity": "barrier", "definition": "The energy of the saddle less that of the path's start.", "eV": {"r²SCAN+rVV10": 0.82, "HSE06-D3(BJ)": 0.88, "rev-vdW-DF2": 0.79, "RPBE": 0.77}, "agreement": "The slab's 3 methods with dispersion span 0.09 eV, or 11% of r²SCAN+rVV10's value.", "zero_point_term_to_add_eV": {"r²SCAN+rVV10": -0.22}}, {"quantity": "saddle's energy from the gas", "definition": "The energy of the saddle less that of the reactants apart. It's negative where the saddle lies below the gas's level.", "eV": {"r²SCAN+rVV10": 0.13, "HSE06-D3(BJ)": 0.29, "rev-vdW-DF2": 0.06, "RPBE": 0.26}, "agreement": "The slab's 3 methods with dispersion agree on the sign, and span 0.23 eV, or 177% of r²SCAN+rVV10's value. RPBE, without dispersion, has the same sign as r²SCAN+rVV10.", "zero_point_term_to_add_eV": {"r²SCAN+rVV10": -0.06}}, {"quantity": "reverse barrier", "definition": "The energy of the saddle less that of the path's end.", "eV": {"r²SCAN+rVV10": 0.57, "HSE06-D3(BJ)": 0.54, "rev-vdW-DF2": 0.55, "RPBE": 0.63}, "agreement": "The slab's 3 methods with dispersion span 0.03 eV, or 5% of r²SCAN+rVV10's value.", "zero_point_term_to_add_eV": {"r²SCAN+rVV10": -0.02}}, {"quantity": "adsorption energy, with the surface already a radical", "definition": "The energy of the path's start less that of the reactants apart. In that state the surface already has unpaired spins, so the gas isn't merely adsorbed. Only places near the reacting sites were searched.", "eV": {"r²SCAN+rVV10": -0.69, "HSE06-D3(BJ)": -0.59, "rev-vdW-DF2": -0.74, "RPBE": -0.51}, "agreement": "The slab's 3 methods with dispersion agree on the sign, and span 0.15 eV, or 22% of r²SCAN+rVV10's value. RPBE, without dispersion, has the same sign as r²SCAN+rVV10.", "zero_point_term_to_add_eV": {"r²SCAN+rVV10": 0.16}}, {"quantity": "reaction energy", "definition": "The energy of the products apart less that of the reactants apart. It's negative where the step releases energy. The surface after was relaxed from this path's end, and may not be in its lowest form.", "eV": {"r²SCAN+rVV10": -0.4, "HSE06-D3(BJ)": -0.18, "rev-vdW-DF2": -0.45, "RPBE": -0.4}, "agreement": "The slab's 3 methods with dispersion agree on the sign, and span 0.27 eV, or 68% of r²SCAN+rVV10's value. RPBE, without dispersion, has the same sign as r²SCAN+rVV10.", "zero_point_term_to_add_eV": {"r²SCAN+rVV10": -0.09}}, {"quantity": "reaction energy before anything leaves", "definition": "The energy of the path's end less that of the reactants apart.", "eV": {"r²SCAN+rVV10": -0.44, "HSE06-D3(BJ)": -0.25, "rev-vdW-DF2": -0.49, "RPBE": -0.37}, "agreement": "The slab's 3 methods with dispersion agree on the sign, and span 0.24 eV, or 55% of r²SCAN+rVV10's value. RPBE, without dispersion, has the same sign as r²SCAN+rVV10.", "zero_point_term_to_add_eV": {"r²SCAN+rVV10": -0.04}}, {"quantity": "desorption energy of what leaves", "definition": "The energy of the products apart less that of the path's end. It includes the surface's relaxation afterwards, and no barrier to it was searched for.", "eV": {"r²SCAN+rVV10": 0.04, "HSE06-D3(BJ)": 0.06, "rev-vdW-DF2": 0.05, "RPBE": -0.03}, "agreement": "The slab's 3 methods with dispersion agree on the sign, and span 0.02 eV.", "zero_point_term_to_add_eV": {"r²SCAN+rVV10": -0.05}}], "rate_constants": {"about": "log₁₀ of rates in s⁻¹ over one saddle at one site, by harmonic transition-state theory. Each takes its method's energies, and r²SCAN+rVV10's quantum vibrations of the atoms that the zero-point terms cover, with those under 50 cm⁻¹ raised to that. The spread is that of the methods with dispersion. It isn't the whole error, since tunnelling, other paths, anharmonic motion and the other atoms' entropy are left out. None is given where a barrier is too low for the theory, or from a molecule that the method binds by under 3kT. They haven't been checked against measurements, and aren't rates of growth or etching.", "tables": [{"of": "From the gas over the saddle. It's for a free site and an ideal gas at 1 Torr, and holds while adsorbed molecules mostly desorb again. None is given where they would mostly fill the site.", "rates": [{"celsius": 1100, "log10_per_second": {"r²SCAN+rVV10": 5.2, "HSE06-D3(BJ)": 4.6, "rev-vdW-DF2": null, "RPBE": 4.8}}, {"celsius": 1350, "log10_per_second": {"r²SCAN+rVV10": 5.3, "HSE06-D3(BJ)": 4.8, "rev-vdW-DF2": null, "RPBE": 4.9}}, {"celsius": 1600, "log10_per_second": {"r²SCAN+rVV10": 5.4, "HSE06-D3(BJ)": 4.9, "rev-vdW-DF2": null, "RPBE": 5.0}}]}, {"of": "From the path's start over the saddle. The molecule can desorb instead, so this doesn't rank gases by how readily they react.", "rates": [{"celsius": 1100, "log10_per_second": {"r²SCAN+rVV10": 11.8, "HSE06-D3(BJ)": 11.6, "rev-vdW-DF2": 11.9, "RPBE": null}, "spread_in_decades": 0.3}, {"celsius": 1350, "log10_per_second": {"r²SCAN+rVV10": 12.2, "HSE06-D3(BJ)": 12.0, "rev-vdW-DF2": 12.3, "RPBE": null}, "spread_in_decades": 0.3}, {"celsius": 1600, "log10_per_second": {"r²SCAN+rVV10": 12.5, "HSE06-D3(BJ)": null, "rev-vdW-DF2": 12.6, "RPBE": null}}]}]}, "notes": ["In the potential, 3 of the 7 paths that were found reached the product with no saddle."], "states": {"about": "All of these are r²SCAN+rVV10's, unless a key names another method. An atom's number is its place in the cell, and a bonded neighbour is any atom within about 1.3 times the sum of the covalent radii, which at a saddle can be a mere contact. Energies count from the surface before the step, with any arriving gas far away. An imaginary wavenumber is from DFT's curvature along a direction that the optimiser's model gave, so its size is a lower limit. Stiff vibrations are the harmonic ones above 1300 cm⁻¹, of the atoms around the reacting bonds alone. Bader's charges are left out where their basins were doubtful, and on a slab with covalent bonds between like atoms, where their signs can mislead. Löwdin's are on another scale, and are too positive by the electrons that their orbitals miss, as their mean shows. Atoms' moments are Hirshfeld's. A slab's gap and edges are those of the whole thin slab at its k-points, surface states and underside included, so they aren't the material's own. Those points omit Γ, so they can overstate even the slab's gap, and serve only to compare states. Where a molecule has no bound empty level, its LUMO is a state of its box. The dipole is the whole cell's, and is positive where its positive end is on top.", "in_order": [{"state": "the surface before the step", "is": "a minimum", "lengths_Å": {"C144–H146": 1.09}, "stiff_vibrations_per_cm": [1443, 1458, 3034, 3109, 3126], "bonded_neighbours_Å": {"C144": "H147 1.09, H145 1.09, H146 1.09, Si11 1.88", "H146": "C144 1.09"}, "loewdin_charges_e": {"C144": -0.75, "H146": 0.22, "mean of all atoms": 0.04}, "gap_eV": {"r²SCAN+rVV10": 2.49, "HSE06-D3(BJ)": 3.04}, "band_edges_from_the_vacuum_eV": {"r²SCAN+rVV10": {"highest_filled": -5.4, "lowest_empty": -2.91}, "HSE06-D3(BJ)": {"highest_filled": -5.73, "lowest_empty": -2.69}}, "dipole_e_Å": 0.22}, {"state": "the arriving gas", "is": "an atom of H", "bonded_neighbours_Å": {"H148": "none"}, "loewdin_charges_e": {"H148": 0.0, "mean of all atoms": 0.0}, "moments_muB": {"molecule": 1.0, "H148": 1.0}}, {"state": "the path's start", "is": "a minimum", "energy_eV": -0.69, "lengths_Å": {"H148–H146": 2.87, "C144–H146": 1.09}, "stiff_vibrations_per_cm": [1443, 1454, 3034, 3107, 3126], "bonded_neighbours_Å": {"C144": "H147 1.09, H145 1.09, H146 1.09, Si11 1.88", "H146": "C144 1.09", "H148": "Si8 1.82, Si7 1.86"}, "loewdin_charges_e": {"C144": -0.74, "H146": 0.22, "H148": -0.11, "mean of all atoms": 0.04}, "moments_muB": {"cell": 1.0, "H148": 0.2, "Si7": 0.17, "Si8": 0.17}, "gap_eV": {"r²SCAN+rVV10": 1.14, "HSE06-D3(BJ)": 1.61}, "dipole_e_Å": 0.2, "other_bonds_since_the_reactants": "Si7–H148 and Si8–H148 formed"}, {"state": "the saddle", "is": "a saddle", "energy_eV": 0.13, "lengths_Å": {"H148–H146": 0.96, "C144–H146": 1.32}, "angles_deg": {"C144–H146–H148": 175}, "imaginary_wavenumber_per_cm": 1230, "stiff_vibrations_per_cm": [1372, 1470, 3087, 3168], "bonded_neighbours_Å": {"C144": "H145 1.09, H147 1.09, H146 1.32, Si11 1.86", "H146": "H148 0.96, C144 1.32", "H148": "H146 0.96"}, "loewdin_charges_e": {"C144": -0.65, "H146": 0.1, "H148": -0.01, "mean of all atoms": 0.04}, "moments_muB": {"cell": 1.0, "H148": 0.42, "C144": 0.35}, "gap_eV": {"r²SCAN+rVV10": 2.2, "HSE06-D3(BJ)": 2.82}, "dipole_e_Å": 0.14}, {"state": "the path's end", "is": "a minimum", "energy_eV": -0.44, "lengths_Å": {"H148–H146": 0.74, "C144–H146": 3.12}, "stiff_vibrations_per_cm": [1373, 3125, 3216, 4398], "bonded_neighbours_Å": {"C144": "H145 1.08, H147 1.08, Si11 1.82", "H146": "H148 0.74", "H148": "H146 0.74"}, "loewdin_charges_e": {"C144": -0.6, "H146": 0.03, "H148": 0.04, "mean of all atoms": 0.04}, "moments_muB": {"cell": 1.0, "C144": 0.64}, "gap_eV": {"r²SCAN+rVV10": 2.05, "HSE06-D3(BJ)": 2.65}, "dipole_e_Å": 0.19}, {"state": "the surface after the step", "is": "a minimum", "stiff_vibrations_per_cm": [1374, 3124, 3215], "bonded_neighbours_Å": {"C144": "H145 1.08, H147 1.08, Si11 1.82"}, "loewdin_charges_e": {"C144": -0.6, "mean of all atoms": 0.04}, "moments_muB": {"cell": 1.0, "C144": 0.64}, "gap_eV": {"r²SCAN+rVV10": 2.06, "HSE06-D3(BJ)": 2.65}, "band_edges_from_the_vacuum_eV": {"r²SCAN+rVV10": {"highest_filled": -5.29, "lowest_empty": -3.23}, "HSE06-D3(BJ)": {"highest_filled": -5.63, "lowest_empty": -2.98}}, "dipole_e_Å": 0.19}, {"state": "the leaving gas", "is": "a molecule of H₂", "lengths_Å": {"H148–H146": 0.74}, "stiff_vibrations_per_cm": [4429], "bonded_neighbours_Å": {"H146": "H148 0.74", "H148": "H146 0.74"}, "loewdin_charges_e": {"H146": 0.04, "H148": 0.04, "mean of all atoms": 0.04}, "homo_lumo_gap_eV": {"r²SCAN+rVV10": 10.91, "HSE06-D3(BJ)": 11.49}}]}, "structures": {"about": "Positions in Å of the reacting groups and the atoms that hold them, with the vacuum along +z. The slab is periodic in its plane, so two bonded atoms may be printed a cell apart. The minima and saddles are r²SCAN+rVV10's.", "the path's start": "Si7 6.48 3.09 13.81; Si8 8.92 3.10 13.82; Si11 6.53 6.16 13.84; C144 5.87 6.20 15.61; H145 5.35 5.28 15.87; H146 6.72 6.32 16.29; H147 5.19 7.04 15.77; H148 7.73 4.11 14.75", "the saddle": "Si7 6.51 3.07 13.80; Si8 8.89 3.08 13.80; Si11 6.52 6.15 13.82; C144 5.85 6.06 15.56; H145 5.13 5.28 15.79; H146 6.87 5.67 16.30; H147 5.58 7.00 16.04; H148 7.55 5.37 16.90", "the path's end": "Si7 6.51 3.07 13.80; Si8 8.89 3.08 13.80; Si11 6.49 6.15 13.81; C144 5.75 6.15 15.47; H145 5.56 5.24 16.02; H146 7.94 4.60 17.08; H147 5.60 7.06 16.04; H148 8.16 4.00 17.44"}, "notes_on_the_results": {"doubts": ["In the path's start the surface's own atoms have moments of 0.7 μB in all, where they had almost none. So an electron has already passed, or a bond has opened, and any value that counts from that state isn't from the unreacted gas.", "Another proposed path, which might be lower, came to nothing in DFT. It reacted in another way first.", "In the path's start, from which the barrier counts, the gas is bonded to Si7 and Si8 and not to the reacting site. It binds there by 0.69 eV in r²SCAN+rVV10, so much of that value may be its release, and not the reaction's own barrier."]}, "run_times": ["relaxations with the learned potential PET-MAD and D3(BJ) (147 atoms): 44 s on 8 vCPUs (AMD EPYC).", "search for the step's paths with the learned potential PET-MAD and D3(BJ) (148 atoms): 5,396 s on 16 vCPUs (AMD EPYC).", "r²SCAN+rVV10 relaxation in our DFT code, with the learned potential PET-MAD choosing the steps, 3 runs (146 to 148 atoms): 119 to 574 s each on 16 vCPUs (AMD EPYC, Intel Xeon).", "r²SCAN+rVV10 single point in our DFT code, with a search for lower electronic states, 6 runs (146 to 148 atoms): 216 to 618 s each on 16 vCPUs (AMD EPYC, AMD EPYC 9755, Intel Xeon, Intel Xeon 6975P-C).", "r²SCAN+rVV10 relaxation of a molecule in our DFT code, with the learned potential PET-MAD choosing the steps, 2 runs (1 to 2 atoms): 11 to 35 s each on 8 vCPUs (AMD EPYC).", "r²SCAN+rVV10 single point of a molecule in our DFT code, with a search for lower electronic states, 2 runs (1 to 2 atoms): 17 to 34 s each on 8 vCPUs (AMD EPYC).", "r²SCAN+rVV10 search for saddles and their ends in our DFT code, with the learned potential PET-MAD choosing the steps (148 atoms): 10,107 s on 16 vCPUs (Intel Xeon).", "rev-vdW-DF2 single point of a molecule in our DFT code, with a search for lower electronic states, 2 runs (1 to 2 atoms): 10 to 13 s each on 8 vCPUs (AMD EPYC).", "RPBE single point of a molecule in our DFT code, with a search for lower electronic states, 2 runs (1 to 2 atoms): 7 s each on 8 vCPUs (AMD EPYC).", "HSE06-D3(BJ) single point of a molecule in our DFT code, with a search for lower electronic states, 2 runs (1 to 2 atoms): 8 to 13 s each on 8 vCPUs (AMD EPYC).", "rev-vdW-DF2 single point in our DFT code, with a search for lower electronic states (147 atoms): 295 s on 16 vCPUs (Intel Xeon).", "RPBE single point in our DFT code, with a search for lower electronic states (147 atoms): 53 s on 16 vCPUs (AMD EPYC).", "HSE06-D3(BJ) single point in our DFT code, with a search for lower electronic states (147 atoms): 23 s on one H100.", "rev-vdW-DF2 single points on 4 structures in our DFT code, with a search for lower electronic states (148 atoms): 1,480 s on 16 vCPUs (Intel Xeon).", "RPBE single points on 4 structures in our DFT code, with a search for lower electronic states (148 atoms): 426 s on 16 vCPUs (AMD EPYC).", "HSE06-D3(BJ) single points on 4 structures in our DFT code, with a search for lower electronic states (148 atoms): 80 s on one H100.", "r²SCAN+rVV10 force constants by finite differences in our DFT code, 5 runs (146 to 148 atoms): 710 to 1,566 s each on 16 vCPUs (AMD EPYC, AMD EPYC 9755, Intel Xeon).", "r²SCAN+rVV10 force constants by finite differences in our DFT code, 2 runs (1 to 2 atoms): 24 to 28 s each on 8 vCPUs (AMD EPYC)."]}